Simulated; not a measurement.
{"formula": "SnGe7Te8", "space_group": "R3m", "property": "band gap under pressure", "method": {"name": "r²SCAN+rVV10, from cells of slightly less and more volume with the shape and atoms relaxed, at 0 K", "program": "dft", "known_error": "In our tests of r²SCAN on nine mostly stiff crystals without moments, the gap's dE/d ln V was on average 1.0 eV from the measured one and its dE/dP 7 meV per GPa, though a soft crystal's error per GPa can be many times that."}, "notes": ["The remaining notes are on the crystal's structure and ground state.", "The ground state's two gaps alone don't show whether spin–orbit coupling has inverted the bands."], "caution": "Some of these results are doubtful; see the notes after them.", "values": {"gap_slope_with_pressure_meV_per_GPa": -120, "gap_slope_with_log_volume_eV": 4.13, "least_direct_gap_slope_with_log_volume_eV": null, "hydrostatic_bulk_modulus_GPa": 34.4}, "structure": {"cell": {"a": 8.415, "c": 21.837}, "sites": [["Sn", "3a", 0, 0, 0], ["Ge", "3a", 0, 0, 0.4979], ["Ge", "9b", 0.1672, 0.8328, 0.3267], ["Ge", "9b", 0.1662, 0.8338, 0.8279], ["Te", "3a", 0, 0, 0.2611], ["Te", "3a", 0, 0, 0.7614], ["Te", "9b", 0.1619, 0.8381, 0.5923], ["Te", "9b", 0.1685, 0.8315, 0.0964]], "relaxed_in": "r²SCAN+rVV10", "starting_structure": "an ordered model of a disordered alloy, made by putting other elements into a structure from the Materials Project or the Crystallography Open Database and relaxing it with the learned potential PET-OMat"}, "ground_state": {"method": "r²SCAN+rVV10", "program": "dft", "energy_above_hull_meV_per_atom": 30, "band_gap_eV": 0.37, "band_gap_with_spin_orbit_eV": 0.35, "magnetic_order": "none"}, "notes_on_the_results": {"notes": ["With 1% less and more volume (steps of 0.01 in ln V), and the shape and atoms relaxed, the pressure changes by +0.36 and −0.33 GPa, which is a bulk modulus of 34.4 GPa. Each 1% of volume changes a by 0.17% and c by 0.67%.", "The r²SCAN+rVV10 gap changes by −43 meV when squeezed and by +40 meV when stretched, so dE/d ln V is 4.13 eV and dE/dP is −120.0 meV per GPa.", "The least direct gap is given no slope, since the cell folds the bands of a smaller one.", "Its elastic constants give a hydrostatic bulk modulus of 32.6 GPa instead, so the modulus and any slopes are rough.", "Spin–orbit coupling may invert the bands, and these values, which leave it out, could then be far off.", "The remaining notes are on the crystal's structure and ground state.", "In r²SCAN+rVV10, a gap as narrow as this crystal's is often half the real one, or less."]}, "run_times": {"this_property": ["r²SCAN+rVV10 relaxation in a fixed cell, 5 runs (16 atoms, 108 k-points): from 12 s (1 step) to 33 s (5 steps) on 16 vCPUs (AMD EPYC), summing to 1.9 min.", "r²SCAN+rVV10 single point with band energies, 3 runs (16 atoms, 4×4×4 k-mesh, bands at 24 k-points): 14 to 17 s each on 16 vCPUs (AMD EPYC), summing to 46 s.", "Together these used 42 vCPU-minutes."]}}